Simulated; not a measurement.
{"formula": "BaZnF4", "space_group": "Pnma", "property": "effective masses", "method": {"name": "r²SCAN without spin–orbit coupling or phonons, as the bare bands' conductivity masses, averaged over each edge's carriers at 300 K", "program": "The DFT code and BoltzTraP2 26.3.1", "known_error": "We have no test on bands as narrow as its holes', whose masses depend strongly on the functional, and whose real carriers often hop as small polarons, while in our tests the electrons' masses of 12 semiconductors were 8% off HSE06's."}, "notes": ["A carrier's mass is the harmonic mean over directions.", "The distance to the next band is the least at one k-point, among the states within 0.1 eV of the edge.", "Coordinates of k are in the reciprocal axes of the conventional cell.", "The remaining notes are on the crystal's structure and ground state.", "The gap of a halide in r²SCAN is typically 25 to 35% too narrow, by our tests."], "caution": "The crystal's structure or ground state is in some doubt; see the notes after the results.", "structure": {"cell": {"a": 5.762, "b": 4.24, "c": 14.495}, "sites": [["Ba", "4c", 0.2506, 0.25, 0.1029], ["Zn", "4c", 0.2178, 0.25, 0.8394], ["F", "4c", -0.0167, 0.25, 0.5732], ["F", "4c", 0.0071, 0.25, 0.9455], ["F", "4c", 0.2867, 0.25, 0.3306], ["F", "4c", 0.3947, 0.25, 0.7246]], "relaxed_in": "r²SCAN", "starting_structure": "a calculated one from the Alexandria database"}, "values": {"electron_mass_mₑ": 0.54, "electron_masses_by_direction_mₑ": {"along a": 0.51, "along b": 0.53, "along c": 0.57}, "electron_density_of_states_mass_mₑ": 0.53, "effective_density_of_conduction_states_at_300_K_per_cm3": 9.7e+18, "conduction_bottom_at": "Γ", "distance_to_the_next_conduction_band_eV": 0.47, "hole_mass_mₑ": 5.6, "hole_masses_by_direction_mₑ": {"along a": 3.2, "along b": 4.9, "along c": 35}, "hole_density_of_states_mass_mₑ": 8.2, "effective_density_of_valence_states_at_300_K_per_cm3": 5.9e+20, "valence_top_at": "near k = (0, 0.48, 0)", "distance_to_the_next_valence_band_eV": 0.0}, "ground_state": {"method": "r²SCAN", "program": "dft", "energy_above_hull_meV_per_atom": 8, "magnetic_order": "none"}, "notes_on_the_results": {"notes": ["The remaining notes are on the crystal's structure and ground state.", "The crystal's relaxation moved far from the starting structure.", "Another structure of this formula, a measured one (COD 2104455) in space group Cmc2_1, lies 6 meV per atom below the crystal."]}, "run_times": {"this_property": ["r²SCAN single point with band energies, 6 runs (24 atoms, 24 k-points): from 9 s (bands at 36 k-points) to 40 s (bands at 320 k-points) on 16 vCPUs (AMD EPYC), summing to 2.1 min.", "r²SCAN single point with band energies (24 atoms, 24 k-points, bands at 1 k-point): 12 s on 4 vCPUs (AMD EPYC).", "BoltzTraP2, band interpolation and Boltzmann transport (24 atoms, 6 bands, 477 irreducible k-points): 8 s on 4 vCPUs (AMD EPYC).", "Together these used 35 vCPU-minutes."]}}